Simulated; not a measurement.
{"formula": "Sr2CuGaO3S", "space_group": "P4/nmm", "property": "point defect", "of": {"defect": "Cu vacancy"}, "method": {"name": "r²SCAN supercell at one k-point, searched from several starting structures in PBEsol, corrected for its size, and set against HSE06's band edges", "program": "VASP 6.6.1, with our DFT code for the band edges and the permittivity, and pydefect 0.10.1 for the correction"}, "notes": ["Charges from +1 to −1 were calculated, in a supercell of 128 atoms whose images lie 10.9 Å apart. There, at one mean-value k-point, away from Γ, VASP relaxed six defect structures with PBEsol, and then, with r²SCAN, the best at each charge that the defect held. A relaxation stops, often at its first step in the second functional, once it is predicted to gain under 4 meV more in the first or 8 meV in the second, and that gain is counted. One that runs out of steps may have up to 50 meV left. The size correction (after Kumagai and Oba) uses a static permittivity of 13.2 to 16.0 by axis.", "The remaining notes are on the crystal's structure and ground state.", "r²SCAN puts Cu's and Ag's filled d levels too high, so such a compound's gap is typically 0.8 to 1.5 eV too narrow, and can close."], "values": {"host_band_gap_eV": 2.06, "stable_charges": [0, -1], "transition_levels": [{"charges": "0/-1", "above_valence_band_eV": 0.1, "below_conduction_band_eV": 1.96, "kind": "shallow acceptor"}], "formation_energy_with_fermi_level_at_valence_band_top_eV": {"0": 0.86, "-1": 0.96}, "formation_energy_with_fermi_level_in_mid_gap_eV": -0.07, "growth_for_these_energies": {"favours_the_defect": "most", "chemical_potentials_from_elements_at_0_K_eV": {"Cu": 0.0}, "in_equilibrium_with": ["the phases into which the crystal would decompose, in its place", "elemental Cu"]}}, "structure": {"origin_choice": 2, "cell": {"a": 3.858, "c": 15.749}, "sites": [["Sr", "2c", 0.25, 0.25, 0.1843], ["Sr", "2c", 0.25, 0.25, 0.4133], ["Cu", "2a", 0.75, 0.25, 0], ["Ga", "2c", 0.25, 0.25, 0.6884], ["O", "2c", 0.25, 0.25, 0.5693], ["O", "4f", 0.75, 0.25, 0.2884], ["S", "2c", 0.25, 0.25, 0.9099]], "relaxed_in": "r²SCAN", "starting_structure": "a calculated one from the Materials Project"}, "ground_state": {"method": "r²SCAN", "program": "our DFT code", "energy_above_hull_meV_per_atom": 15, "magnetic_order": "none"}, "notes_on_the_results": {"notes": ["Aligned by the mean electrostatic potential, HSE06's valence-band top lies 0.69 eV below r²SCAN's, and its conduction-band bottom 0.18 eV above r²SCAN's, whose gap is 1.19 eV with the supercell's settings. Unless it is said below, a deep level stays put while those edges move, so its depth changes by that edge's shift.", "The level (0/−1) is shallow: no deeper state of its hole was found by a search that began in PBEsol, and a hydrogen-like model with a calculated band mass of 1.7 free-electron masses binds it by roughly 0.1 eV.", "At a charge of −1, its 4 nearest S (at first 2.39 Å away) move about 0.05 Å outwards, and its 4 nearest Cu (at first 2.73 Å away) move about 0.1 Å inwards.", "These energies put the crystal 15 meV per atom above its competing phases of other formulas, which is within the functional's error, so it is taken as level with them, which narrows the chemical potentials' range or fixes them.", "O₂ is taken as no richer than at 1000 K and 1 bar, and all else is at 0 K. With the Fermi level less than 1.10 eV below the conduction-band bottom its energy is below zero, so it would form until it had pushed the Fermi level back."], "on_the_method": {"known_error": "This sort of defect wasn't checked systematically, but donors' levels deeper than 0.1 eV were 0.4 eV from measured ones on average, and anion vacancies' 0.6 eV; formation energies were 0.5 eV off for Schottky and Frenkel pairs, nearly all in halides, and a like calculation of neutral oxygen vacancies was 0.8 eV off."}}, "run_times": {"this_property": ["Our DFT code, r²SCAN single point (16 atoms, 36 k-points): 10 s on 4 vCPUs (AMD EPYC).", "Our DFT code, HSE06 single point (16 atoms, 98 k-points): 77 s on 16 vCPUs (AMD EPYC).", "Our DFT code, r²SCAN single point with band energies (16 atoms, 98 k-points, bands at 4 k-points): 14 s on 4 vCPUs (AMD EPYC).", "Our DFT code, r²SCAN DFPT Γ-point phonons, permittivity and Born charges with their ground state (16 atoms, 98 k-points, further k-points of its own for the field's response): 64 s on 16 vCPUs (AMD EPYC).", "pydefect, finite-size charge corrections, 6 runs: 2 to 3 s each on 4 vCPUs, summing to 14 s.", "Its runs, timed or not, include those on the perfect crystal, and any on an element, but not those behind its hull of competing phases."]}}